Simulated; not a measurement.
{"formula": "CaCN2", "space_group": "R-3m", "property": "large polarons", "method": {"name": "r²SCAN, by Fröhlich's model and Feynman's solution of it, from the band masses, the Born charges and the vibrations at Γ", "program": "dft", "known_error": "In our tests on six simple semiconductors and halides, the electrons' coupling lay within 20% of the value that follows from measurements in five (listed by Devreese, arXiv:cond-mat/0004497) and was half of it in CuCl (whose measured phonon we took from memory), and holes, edges of d or f bands and compounds of Pb, Bi or Po weren't tested."}, "notes": ["Masses are in electron masses, at the polar phonons' energy from each band edge, and α is the Fröhlich coupling. The model leaves out short-range forces, which can trap a carrier whatever its α.", "Here k is in the reciprocal vectors of the cell that is given.", "The remaining notes are on the crystal's structure and ground state.", "The gap in r²SCAN is typically 20 to 30% too narrow, by our tests."], "values": {"electron_frohlich_coupling": 2.21, "electron_polaron_binding_meV": 136, "electron_polaron_mass_m_e": 0.95, "hole_frohlich_coupling": 3.03, "hole_polaron_binding_meV": 183, "hole_polaron_mass_m_e": 2.1, "mean_longitudinal_polar_phonon_meV": 59}, "structure": {"cell": {"a": 3.683, "c": 14.795}, "sites": [["Ca", "3a", 0, 0, 0], ["C", "3b", 0, 0, 0.5], ["N", "6c", 0, 0, 0.417]], "relaxed_in": "r²SCAN", "starting_structure": "a measured one from the Crystallography Open Database"}, "ground_state": {"method": "r²SCAN", "program": "dft", "energy_above_hull_meV_per_atom": 0, "magnetic_order": "none"}, "notes_on_the_results": {"notes": ["ε∞ is 3.20 and ε₀ is 7.52, and 1/ε∞ − 1/ε₀, as a mean over directions, is 0.183. The longitudinal polar modes that screen most lie between 48 and 85 meV.", "Electrons, at Γ: the conductivity mass is 0.60, and α uses ⟨√m⟩² = 0.61. Summed over the polar modes, α is 2.21, and with a mean phonon of 60 meV the length √(ħ/2mω) is 10.2 Å. The polaron is bound by 136 meV, and its mass is 0.95.", "Holes, at the zone-boundary point k = (0, 0, 1.5): the conductivity mass is 1.0, and α uses ⟨√m⟩² = 1.0, over 2 bands. Summed over the polar modes, α is 3.03, and with a mean phonon of 58 meV the length √(ħ/2mω) is 7.9 Å. The polaron is bound by 183 meV, and its mass is 2.1. The bands' mixing, which is left out, would make the polaron heavier. By direction and band, the masses run from about 0.50 to 2.9 or more, so one mass stands for them only roughly."]}, "run_times": {"this_property": ["r²SCAN DFPT Γ-point phonons, permittivity and Born charges with their ground state (4 atoms, 196 k-points, 256-point k-mesh for the field's response in a reduced basis): 70 s on 4 vCPUs (AMD EPYC).", "r²SCAN single point with band energies, 2 runs (4 atoms, 196 k-points, bands at 56 k-points): 2 s each on 4 vCPUs (AMD EPYC).", "Together these used 4.9 vCPU-minutes."]}}